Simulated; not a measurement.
{"formula": "Cs3Y2ThS6", "space_group": "C2/m", "property": "orbital make-up of the electronic states", "method": {"name": "r²SCAN+rVV10, with Löwdin's projections of the states", "program": "our DFT code", "known_error": "In our tests on 61 crystals, our DFT code and VASP agreed within 0.05 eV on a centre and 1 point on a share nine times in ten, but another choice of orbitals often changes a share by 10 to 60% of itself, and typically moves a centre by 0.1 eV, or by 0.3 for an early metal's d and 0.7 for a metal's p."}, "notes": ["Our DFT code projects the states on free atoms' orbitals, made orthogonal by Löwdin's method, and our own script averages over energy, so counts and shares are approximate.", "A shell's centre is the mean energy of the middle 80% of its filled states, over all its element's atoms, and its marks are the means around their 10% and 90% points. Its count includes its share of the bonds, so a formally empty shell has one too.", "Energies are from the Fermi level, and states are counted down to −12 eV, or −17 for Cs 5p, Y 4d, Th 6d and S 3p. A shell may have gaps between its marks, so its centre is a mean and needn't be a level. Weight in a distant band can pull a mark far out, and the centre too.", "Densities of states are of both spins, and are converged to about 5%, except beside narrow peaks and in dips. Those at the Fermi level are averaged over about 0.1 eV, so beside a steep edge they take in its tail.", "The empty d shell of Cs isn't projected on, though those of Ca, Sr and Ba are. So the other atoms' figures take in part of that weight, and can read up to about a fifth higher than they would beside one of those three.", "The rest of the states lies in shells that aren't named, such as most elements' outer s, or in no orbital, as between the atoms. Most metals' empty p shells aren't projected on, so their neighbours' counts and shares take in part of that weight.", "The d shells of Y and Th are wide enough to take in part of the neighbours' states, so their weight in the filled states and at the Fermi level can be too high.", "The f shell of Th is empty in the free atom, so its count is mixed in from other states, and its weight in the filled states and at the Fermi level depends much on the projection.", "These states are calculated without spin–orbit coupling, which would split Cs 5p, Th 5f and Th 6d."], "structure": {"cell": {"a": 7.078, "b": 12.259, "c": 8.386, "beta": 106.34}, "sites": [["Cs", "2a", 0, 0, 0], ["Cs", "4g", 0, 0.3333, 0], ["Y", "4h", 0, 0.1666, 0.5], ["Th", "2d", 0, 0.5, 0.5], ["S", "4i", 0.225, 0, 0.6856], ["S", "8j", 0.2302, 0.3315, 0.6855]], "relaxed_in": "r²SCAN+rVV10", "starting_structure": "a calculated one from the Alexandria database"}, "values": {"filled_shells": {"Cs 5p": {"electrons_per_atom": 5.9, "centre_eV": -10.64, "lower_mark_eV": -11.2, "upper_mark_eV": -10.2}, "Y 4d": {"electrons_per_atom": 1.8, "centre_eV": null, "lower_mark_eV": null, "upper_mark_eV": -1.7}, "Th 6d": {"electrons_per_atom": 2.4, "centre_eV": null, "lower_mark_eV": null, "upper_mark_eV": -2.1}, "Th 5f": {"electrons_per_atom": 0.6, "centre_eV": -3.75, "lower_mark_eV": -4.8, "upper_mark_eV": -2.8}, "S 3p": {"electrons_per_atom": 4.9, "centre_eV": -4.32, "lower_mark_eV": -5.4, "upper_mark_eV": -3.5}}, "states_at_the_fermi_level_per_eV_per_atom": 0.32, "mean_states_per_eV_per_atom_in_ranges_from_the_fermi_level": {"−1.5 to 0 eV": 0.056, "−0.3 to 0 eV": 0.23, "0 to 0.3 eV": 0.43, "0 to 1.5 eV": 1.04}, "shares_at_the_fermi_level_percent": {"Y 4d": 40, "Th 6d": 23, "S 3p": 8, "Th 5f": 5, "the rest": 24}, "states_at_the_fermi_level_per_eV_per_atom_of_its_element": {"Y 4d": 0.77, "Th 6d": 0.86, "Th 5f": 0.2, "S 3p": 0.052}}, "ground_state": {"method": "r²SCAN+rVV10", "program": "our DFT code", "energy_above_hull_meV_per_atom": 17, "magnetic_order": "none"}, "notes_on_the_results": {"notes": ["Part of Y 4d lies far down, among the s bands, which pull its lower mark down to −13.2 eV, and can pull its centre too, which comes out at −5.21 eV, so neither is given as a value.", "Part of Th 6d lies far down, among the s bands, which pull its lower mark down to −14.1 eV, and can pull its centre too, which comes out at −5.77 eV, so neither is given as a value.", "Within 1.5 eV of the Fermi level the density of states, per eV and atom and averaged over about 0.1 eV, is highest (2.80) at +1.40 eV. Unaveraged, it is under 0.002, as in a gap or a very light band, from about −3.18 to −0.48 eV.", "The remaining notes are on the crystal's structure and ground state.", "The ground state's Fermi level lies about 0.5 eV above a gap of about 2.7 eV, with 1 electron between them for every 12 atoms."]}, "run_times": {"this_property": ["Our DFT code, r²SCAN+rVV10 single point with density of states (12 atoms, 180 k-points, 968-point k-mesh for the density of states): 2.1 min on 16 vCPUs (Intel Xeon)."]}}